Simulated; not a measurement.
{"material": "amorphous Si₉₅P₅ oxide", "family": "silicate glasses and oxynitrides", "design": {"base": "Si", "second": "P", "second_percent": 5, "third": null, "third_percent": 0, "fourth": null, "fourth_percent": 0, "nitrogen": 0}, "nominal_atomic_percent": {"O": 66.94, "P": 1.65, "Si": 31.4}, "method": "One cell of this glass, which learned potentials quenched from the melt and DFT then relaxed. One cell's values scatter about the glass's. Springs kept the hot anions from pairing. So fast a quench leaves more disorder than a real glass has, and the composition may really crystallise or unmix. VASP then calculated the cells in r²SCAN+rVV10 at one k-point, without spin. A cell counts as relaxed if no force is over 0.15 eV/Å. A learned potential proposes how the ions follow a strain or a field, and directions in which it slides are pinned. That can leave one cell's modulus a fifth too high. The moduli are Voigt's averages, an upper bound. Neighbours are counted within 1.32 times the cation's usual distance to its three nearest anions, and their means are over the cations. The mean bond length averages each kind of bond's median. The formation energy is from the elements' crystals and molecules, whose runs had their own cutoff and k-meshes, with no correction. The electrons' responses are plain r²SCAN's. The spectrum is of independent electrons on a finer mesh, with the empty bands raised by HSE06's shift. Tauc's line is fitted where α is 30,000 to 200,000 per cm, and no gap is given where it ends well below the cells' lowest transitions. The index is at 633 nm, from ε∞ in a finite field, with that spectrum's dispersion.", "check_against_measurements": {"summary": "Against measurements on dense films and bulk glasses of oxides and oxynitrides, this method's mean error, and its root-mean-square error in a change, were: density 1% low and 5% (45 cases); Young's modulus 18% low and 21% (29 cases); index 1% high and 3% (34 cases); dielectric constant κ 3% low and 37% (76 cases); Tauc gap 13% low and 23% (31 cases, and 1 with no value). Over amorphous materials of all sorts, they were 1% high and 2% for 50 bond lengths, and 1% high and 13% for 53 coordination numbers. No formation energy or thermal conductivity was compared.", "properties": {"density": {"bar": "met", "least_change_taken_as_resolved": "12%"}, "Young's modulus": {"bar": "missed, with an error in a change of 21% (23% among films), against a bar of 11% and 64% for predicting no change", "least_change_taken_as_resolved": "26%"}, "refractive index": {"bar": "missed, with an error in a change of 4.1% among films, against a bar of 3.5% and 19% for predicting no change", "least_change_taken_as_resolved": "7%"}, "dielectric constant κ": {"bar": "missed, with an error in a change of 37% (45% among films), against a bar of 15% and 90% for predicting no change", "least_change_taken_as_resolved": "45%"}, "Tauc gap": {"bar": "missed, with an error in a change of 23%, against a bar of 9% and 39% for predicting no change", "least_change_taken_as_resolved": "26%"}, "mean bond length": {"bar": "missed, with an error in a change of 2.7% among films, against a bar of 2% and 22% for predicting no change", "least_change_taken_as_resolved": "4%"}, "mean coordination number": {"bar": "missed, with an error in a change of 13% (15% among films), against a bar of 10% and 69% for predicting no change", "least_change_taken_as_resolved": "17%"}}}, "atoms_in_the_cell": {"O": 66, "Si": 33}, "density_g_per_cm3": 2.125, "youngs_modulus_gpa": 53.652, "mean_coordination": 4.03, "mean_bond_length_angstrom": 1.622, "formation_energy_ev_per_atom": -2.948, "static_dielectric_constant": 3.617, "refractive_index": 1.444, "tauc_gap_ev": 7.816, "bulk_modulus_gpa": 30.964, "shear_modulus_gpa": 22.148, "electronic_dielectric_constant": 2.064, "hse06_gap_between_levels_at_gamma_ev": 5.602, "failures": [], "structure_from_the_learned_potential": {"cubic_cell_side_angstrom": 11.575, "positions_angstrom": {"O": [[5.609, 8.354, 9.373], [8.584, 9.98, 4.226], [6.945, 9.817, 2.199], [6.924, 2.728, 1.717], [7.424, 6.684, 3.306], [2.846, 4.073, 4.102], [0.104, 1.242, 0.891], [3.466, 9.421, 8.014], [10.551, 2.994, 8.291], [4.35, 9.594, 5.386], [3.305, 7.141, 9.526], [1.018, 6.76, 1.422], [4.99, 5.395, 3.258], [4.741, 3.565, 0.791], [11.317, 9.786, 8.455], [1.94, 8.715, 5.846], [3.574, 0.316, 4.402], [6.857, 3.648, 10.764], [1.223, 8.833, 3.274], [1.827, 5.522, 10.832], [9.108, 3.086, 6.129], [0.548, 4.009, 0.906], [9.451, 5.204, 7.67], [7.429, 4.951, 5.195], [3.342, 3.163, 10.223], [10.198, 7.499, 8.498], [11.247, 6.406, 6.304], [9.601, 5.308, 4.513], [5.244, 4.178, 8.684], [2.512, 0.196, 6.866], [2.838, 4.976, 1.653], [0.347, 4.196, 4.962], [4.68, 1.163, 11.392], [8.704, 3.017, 3.527], [6.153, 11.151, 4.31], [8.076, 0.575, 2.852], [7.656, 9.249, 10.973], [9.292, 2.033, 1.039], [10.323, 8.88, 10.718], [4.272, 7.473, 6.994], [1.001, 7.739, 9.666], [2.724, 5.084, 8.449], [5.179, 9.418, 0.232], [1.705, 2.0, 5.31], [8.957, 10.626, 9.261], [7.815, 3.31, 8.388], [6.646, 5.322, 1.219], [1.12, 1.433, 8.777], [5.916, 10.899, 9.848], [9.167, 9.919, 6.772], [10.441, 1.356, 10.219], [0.894, 2.558, 2.986], [2.505, 2.16, 0.946], [0.425, 5.584, 8.661], [10.936, 9.063, 5.08], [1.121, 11.008, 4.771], [4.407, 9.949, 2.757], [3.565, 0.426, 9.2], [10.451, 0.514, 7.677], [3.274, 2.6, 7.731], [5.433, 7.616, 2.001], [8.672, 7.639, 5.422], [5.922, 1.73, 9.136], [0.06, 6.572, 3.736], [2.684, 6.682, 3.547], [9.525, 11.108, 0.25]], "Si": [[2.606, 1.181, 8.152], [9.976, 10.583, 8.009], [3.38, 5.266, 3.143], [6.105, 6.238, 2.431], [6.313, 3.819, 0.694], [4.202, 8.035, 8.591], [5.007, 0.632, 9.885], [9.211, 3.618, 7.688], [8.644, 3.887, 4.848], [3.63, 3.834, 8.751], [10.235, 1.003, 0.197], [4.605, 10.658, 4.212], [8.168, 6.329, 4.667], [11.191, 8.443, 9.396], [0.995, 2.505, 1.379], [1.517, 5.336, 0.77], [11.094, 1.552, 8.755], [1.486, 3.224, 4.315], [6.11, 9.434, 10.473], [2.233, 0.483, 5.313], [10.767, 6.142, 7.852], [3.782, 2.505, 0.045], [7.448, 10.776, 3.403], [5.485, 9.216, 1.788], [3.451, 8.824, 6.484], [8.259, 2.055, 2.269], [9.103, 9.953, 10.731], [0.917, 9.406, 4.779], [1.29, 7.258, 2.934], [1.856, 6.245, 9.375], [6.449, 3.245, 9.237], [9.357, 9.162, 5.375], [11.234, 5.632, 4.93]]}}, "structure_relaxed_by_dft": {"cubic_cell_side_angstrom": 11.572, "positions_angstrom": {"O": [[5.614, 8.358, 9.34], [8.548, 9.969, 4.242], [6.926, 9.813, 2.194], [6.907, 2.716, 1.699], [7.4, 6.678, 3.345], [2.834, 4.083, 4.154], [0.102, 1.237, 0.903], [3.452, 9.424, 8.013], [10.575, 3.005, 8.295], [4.292, 9.594, 5.364], [3.313, 7.141, 9.523], [1.024, 6.762, 1.404], [4.976, 5.386, 3.271], [4.731, 3.588, 0.783], [11.327, 9.794, 8.467], [1.897, 8.702, 5.86], [3.54, 0.323, 4.382], [6.849, 3.676, 10.756], [1.21, 8.829, 3.275], [1.86, 5.502, 10.835], [9.124, 3.073, 6.127], [0.534, 4.002, 0.889], [9.48, 5.207, 7.634], [7.428, 4.943, 5.235], [3.374, 3.153, 10.189], [10.219, 7.506, 8.472], [11.282, 6.413, 6.286], [9.59, 5.308, 4.522], [5.265, 4.171, 8.643], [2.519, 0.185, 6.86], [2.807, 4.946, 1.69], [0.311, 4.179, 4.949], [4.699, 1.172, 11.386], [8.677, 3.028, 3.522], [6.12, 11.142, 4.304], [8.058, 0.575, 2.863], [7.658, 9.236, 10.962], [9.285, 2.026, 1.045], [10.321, 8.866, 10.712], [4.236, 7.472, 6.979], [1.01, 7.728, 9.674], [2.746, 5.088, 8.435], [5.178, 9.396, 0.213], [1.67, 1.991, 5.326], [8.97, 10.63, 9.268], [7.843, 3.327, 8.392], [6.652, 5.322, 1.243], [1.141, 1.431, 8.783], [5.932, 10.895, 9.845], [9.175, 9.927, 6.78], [10.454, 1.359, 10.224], [0.932, 2.562, 2.979], [2.501, 2.164, 0.906], [0.44, 5.583, 8.659], [10.907, 9.043, 5.064], [1.094, 10.999, 4.785], [4.383, 9.949, 2.733], [3.598, 0.436, 9.181], [10.465, 0.526, 7.681], [3.285, 2.595, 7.702], [5.417, 7.609, 2.008], [8.663, 7.633, 5.456], [5.961, 1.734, 9.14], [0.05, 6.553, 3.707], [2.672, 6.686, 3.553], [9.527, 11.1, 0.254]], "Si": [[2.62, 1.177, 8.14], [9.986, 10.593, 8.011], [3.365, 5.26, 3.171], [6.095, 6.236, 2.452], [6.308, 3.83, 0.694], [4.197, 8.035, 8.575], [5.034, 0.639, 9.88], [9.236, 3.622, 7.68], [8.634, 3.877, 4.857], [3.65, 3.831, 8.719], [10.233, 1.001, 0.204], [4.571, 10.658, 4.19], [8.157, 6.326, 4.697], [11.202, 8.442, 9.394], [0.999, 2.504, 1.372], [1.515, 5.325, 0.771], [11.111, 1.562, 8.762], [1.475, 3.221, 4.333], [6.115, 9.424, 10.456], [2.209, 0.48, 5.312], [10.791, 6.147, 7.831], [3.793, 2.514, 0.031], [7.425, 10.769, 3.406], [5.469, 9.207, 1.777], [3.413, 8.826, 6.477], [8.24, 2.052, 2.269], [9.106, 9.945, 10.734], [0.888, 9.396, 4.778], [1.282, 7.258, 2.921], [1.872, 6.234, 9.38], [6.471, 3.258, 9.228], [9.335, 9.157, 5.385], [11.225, 5.629, 4.917]]}}, "run_times": ["melt and quench on the learned potential PET-MAD-S 1.6 (with VASP's single points, to correct its pressure), 5 runs (100 atoms): 3,804 to 7,170 s each on 4 vCPUs (AMD EPYC, Intel Xeon).", "r²SCAN+rVV10 relaxation in VASP, 6 runs (99 to 100 atoms): 264 to 518 s each on 16 vCPUs (AMD EPYC, Intel Xeon).", "r²SCAN response to a field in VASP, 4 runs (99 to 100 atoms): 648 to 1,640 s each on 16 vCPUs (AMD EPYC, Intel Xeon).", "r²SCAN response to a field in VASP (again, by damped steps, as the Born charges had missed their sum rule), 3 runs (99 to 100 atoms): 915 to 2,924 s each on 16 vCPUs (AMD EPYC, Intel Xeon).", "r²SCAN+rVV10 force constants in VASP, 4 runs (99 to 100 atoms): 518 to 717 s each on 16 vCPUs (AMD EPYC, Intel Xeon).", "r²SCAN+rVV10 elastic constants in VASP, 6 runs (99 to 100 atoms): 817 to 1,442 s each on 16 vCPUs (AMD EPYC).", "HSE06 levels in VASP, 4 runs (99 to 100 atoms): 117 to 160 s each on 16 vCPUs (AMD EPYC).", "r²SCAN optical spectrum in VASP, 4 runs (99 to 100 atoms): 417 to 1,061 s each on 16 vCPUs (AMD EPYC).", "melt and quench on the learned potential PET-MAD-S 1.6 (99 atoms): 6,777 s on 4 vCPUs (AMD EPYC)."]}